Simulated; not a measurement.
{"formula": "Cu2GaTeS2", "space_group": "Cc", "property": "electric field gradients and quadrupole couplings", "method": {"name": "r²SCAN", "program": "dft", "known_error": "In our tests on 74 crystals, 83 quadrupole couplings of various elements lay typically 10% from the measured ones, and within 25% four times in five, though small ones can be far off."}, "notes": ["The gradients are for atoms at rest. Vzz is the tensor's principal value of largest size. A coupling is the size of eQVzz/h, for the isotope's tabulated quadrupole moment Q (Stone, IAEA, INDC(NDS)-0833, 2021). A site's number counts its element's sites in the structure's order.", "Spin–orbit coupling is left out, which can move the gradients at and beside Te. In our tests it moved some heavy elements' by next to nothing, and Bi's in Bi₂Se₃ by over half."], "caution": "Some of these results are doubtful; see the notes after them.", "structure": {"cell": {"a": 6.741, "b": 11.556, "c": 6.743, "beta": 109.15}, "sites": [["Cu", "4a", 0, 0.08, 0], ["Cu", "4a", 0.0594, 0.2305, 0.5033], ["Ga", "4a", 0.0633, 0.399, 0.0409], ["Te", "4a", 0.4066, 0.0917, 0.1321], ["S", "4a", 0.4142, 0.2572, 0.6458], ["S", "4a", 0.4194, 0.4159, 0.1446]], "relaxed_in": "r²SCAN", "starting_structure": "a calculated one from the Open Quantum Materials Database"}, "values": {"sites": {"Cu1": {"Vzz_1e21_V_per_m2": -1.14, "asymmetry": 0.9, "Vzz_axis": "towards a neighbouring S", "isotope": "63Cu", "quadrupole_coupling_size_MHz": 6.07, "highest_NQR_line_MHz": 3.42}, "Cu2": {"Vzz_1e21_V_per_m2": 2.52, "asymmetry": 0.23, "Vzz_axis": "at 75° to its shortest bond (to S)", "isotope": "63Cu", "quadrupole_coupling_size_MHz": 13.4, "highest_NQR_line_MHz": 6.76}, "Ga": {"Vzz_1e21_V_per_m2": -3.38, "asymmetry": 0.61, "isotope": "69Ga", "quadrupole_coupling_size_MHz": 14.0, "highest_NQR_line_MHz": 7.42}, "Te": {"Vzz_1e21_V_per_m2": -19.5, "asymmetry": 0.68}, "S1": {"Vzz_1e21_V_per_m2": 5.55, "asymmetry": 0.16, "isotope": "33S", "quadrupole_coupling_size_MHz": 9.31, "highest_NQR_line_MHz": 4.68}, "S2": {"Vzz_1e21_V_per_m2": 5.64, "asymmetry": 0.09, "isotope": "33S", "quadrupole_coupling_size_MHz": 9.46, "highest_NQR_line_MHz": 4.74}}}, "ground_state": {"method": "r²SCAN", "program": "dft", "energy_above_hull_meV_per_atom": 64, "magnetic_order": "none"}, "notes_on_the_results": {"notes": ["At Cu1, a coarser mesh of k-points changes the gradient by 12%.", "At Cu2, a coarser mesh of k-points changes the gradient by 7%.", "By Löwdin's projections, Cu1's d orbitals hold 9.70 electrons, and dxy + dx²−y² − (dxz + dyz)/2 − dz² is +0.02, with z along the axis of Vzz; Cu2's d orbitals hold 9.70 electrons, and dxy + dx²−y² − (dxz + dyz)/2 − dz² is −0.03, with z along the axis of Vzz. These counts move charge from anions to cations, so they compare only between sites with like neighbours, and to about 0.03 electron. A positive imbalance makes Vzz more positive, but uneven p orbitals, which aren't counted, often outweigh it.", "At Ga, Te, S1 and S2, a coarser mesh of k-points may change the gradient by up to a quarter, or by 0.04 × 10²¹ V/m² where it is small.", "Where the asymmetry is near 1, Vzz's sign and axis say little."]}, "run_times": {"this_property": ["r²SCAN single point with electric field gradients, 2 runs (12 atoms): 31 s (448 k-points) and 44 s (768 k-points) on 16 vCPUs (AMD EPYC).", "r²SCAN single point (12 atoms, 448 k-points): 36 s on 16 vCPUs (AMD EPYC).", "Together these used 30 vCPU-minutes."]}}